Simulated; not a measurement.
{"material": "amorphous SiO₂/largely crystalline HfO₂ with an oxide layer of 50% Mo and 50% Ta", "family": "dipole layers between amorphous silica and largely crystalline hafnia", "design": {"dopant": "Mo", "codopant": "Ta", "share": 50}, "added_cations_1e14_per_cm2": {"Mo": 3.63, "Ta": 3.63}, "method": "Learned potentials made this structure. NEP89 quenched the two films, and PET-MAD relaxed them, and then, with every mass set to 25 u, melted the middle of the stack at 5000 K, held it at 3200 K for 4.5 ps, cooled it to 1400 K in 9 ps and then to 100 K, and relaxed it. r²SCAN at 500 eV (PAW, Γ point, dipole correction) then relaxed it for up to 12 steps, towards 0.12 eV/Å. Atoms tagged 0 stayed where the potentials put them, and those tagged 2 moved as one body. The undoped stacks' and crystalline oxides' values were calculated beforehand in the DFT code, with the same PAW files. A threshold shift is the vacuum step of a blank, which is the same stack with a layer of HfO₂, less this stack's.", "check_against_measurements": "This method missed its check: for six elements, differences between mean shifts were 0.32 V off, where 0.25 was allowed and predicting no change gives 0.44. That supports a large change's direction, and not its size. The other quantities are unchecked. No measured shift was compared for Mo.", "limits": "There is no silicon channel, gate metal or fixed charge, and the layer was put at the interface by hand. The potentials have no explicit long-range electrostatics. PET-MAD's energies favour large dipoles more than r²SCAN's do, so it probably exaggerates differences between layers. The slab's free faces can set its gap. The melt's height is fixed by an assumed volume for each oxide, which the added thickness mostly repeats.", "note": "This is one small glass. Its step scatters from glass to glass by 0.6 to 1.2 V, depending on the layer, so only the mean of many is a prediction. A state's shares are as the DFT code divides it among the atoms, and another division would give other shares.", "zero_of_the_shifts": "The blank only adds HfO₂ to HfO₂, which should shift nothing, yet its vacuum step lies 0.26 ± 0.05 V from that of the stack with no layer, for an unknown cause. So the zero of these shifts is unsure by about that much, and those from the blank were mostly more negative than the measured ones.", "threshold_shift_of_all_cells_V": {"mean": -0.344, "standard_error": 0.074, "cells": 125, "mean_from_the_stack_with_no_layer": -0.078}, "r2SCAN": {"vacuum_step_hafnia_less_silica_eV": -2.058, "slab_gap_eV": 2.906, "highest_filled_state_shares": {"O": 0.94, "Si": 0.0, "Hf": 0.05, "Mo": 0.0, "Ta": 0.0}, "lowest_empty_state_shares": {"O": 0.38, "Si": 0.0, "Hf": 0.02, "Mo": 0.57, "Ta": 0.03}, "threshold_shift_V": 0.363, "largest_force_left_eV_per_angstrom": 0.105, "dopants": {"Mo": {"effective_coordination_number": 3.7, "oxygen_bond_angstrom": 1.767, "share_of_its_oxygens_on_Si": 0.0, "share_of_its_oxygens_on_Hf": 0.33}, "Ta": {"effective_coordination_number": 5.32, "oxygen_bond_angstrom": 1.955, "share_of_its_oxygens_on_Si": 0.1, "share_of_its_oxygens_on_Hf": 0.62}}, "Si_O_Si_bridges": 47, "oxygens_on_one_Si": 2, "O_O_bonds": 0}, "structure_from_the_learned_potentials": {"cell_angstrom": [10.5, 10.5, 30.0], "elements": "O O O O O Si Si O O O O O O O Si O O Si O O O Si Si Si Si O O Si O O O Si O Si O O O O O O O Si O O O Si O Si O O Si Si O O Si O Si O O Si Si O O O Si O Si O O Si O Si O O O O Hf Hf O Hf Hf O O O O O O O O Hf O O Hf Hf O Hf O Hf Hf O O O Hf O Hf Hf O Hf O Hf O O O O Hf O Hf Hf O Hf O Hf O Hf O O O O O O O O O O O O O O O Hf Hf Hf O O O O Mo Ta O O O O O Ta O O Mo O O O O O O Ta O O O Ta Mo O Mo O O O", "tags": "000100001100000111100001011101001111100100100110101111101101001110011110211212212211111222212122211111211222112122121222111211122212112221212112111111111111111111111111111111", "positions_angstrom": [[8.595, 2.858, 5.059], [7.49, 2.323, 7.369], [4.572, 2.184, 7.654], [4.199, 6.639, 12.019], [8.938, 7.068, 8.31], [7.246, 3.088, 5.96], [4.482, 1.883, 6.064], [7.182, 4.684, 6.243], [7.847, 2.951, 11.548], [4.668, 0.169, 9.314], [0.291, 10.341, 7.724], [3.583, 8.041, 5.607], [9.866, 8.601, 6.017], [5.073, 6.066, 6.171], [10.054, 2.414, 5.661], [9.997, 4.387, 11.362], [1.776, 5.643, 11.826], [4.732, 1.776, 9.228], [3.694, 2.266, 10.42], [5.875, 2.416, 5.38], [7.478, 7.368, 6.209], [3.532, 6.531, 6.211], [8.811, 2.454, 8.291], [4.414, 8.195, 11.696], [6.568, 6.095, 6.746], [8.756, 3.764, 9.173], [2.217, 10.056, 10.257], [4.045, 2.53, 12.038], [2.935, 6.519, 7.732], [3.418, 5.121, 9.841], [10.207, 0.818, 5.323], [3.209, 9.513, 6.195], [3.845, 8.044, 16.463], [9.931, 8.427, 11.354], [0.848, 8.578, 12.077], [3.964, 4.127, 12.197], [9.027, 1.155, 9.216], [2.65, 5.409, 5.397], [6.499, 6.269, 8.367], [6.211, 2.197, 9.734], [4.184, 0.282, 5.819], [2.167, 3.931, 5.938], [0.918, 5.565, 9.36], [8.343, 9.506, 7.836], [10.048, 2.59, 7.271], [7.681, 6.746, 9.381], [1.802, 9.621, 17.847], [9.527, 10.202, 8.733], [7.731, 5.579, 10.533], [0.786, 3.398, 5.235], [3.346, 5.391, 11.454], [1.935, 9.74, 11.842], [9.923, 9.362, 10.035], [4.134, 8.293, 10.087], [0.444, 5.619, 10.915], [2.064, 4.099, 7.573], [3.492, 9.576, 9.339], [3.157, 1.934, 13.247], [1.741, 9.798, 5.599], [8.529, 4.165, 10.713], [8.673, 8.107, 7.041], [3.147, 9.31, 7.797], [9.941, 6.875, 10.978], [5.873, 8.696, 12.167], [7.233, 9.12, 11.417], [3.262, 2.797, 5.534], [2.335, 5.307, 8.644], [7.294, 8.162, 10.091], [7.257, 0.232, 11.195], [6.764, 1.778, 11.21], [8.609, 8.776, 12.227], [0.245, 10.005, 6.133], [3.978, 2.77, 24.874], [5.12, 2.629, 21.249], [6.15, 7.48, 14.977], [1.536, 2.77, 24.935], [8.795, 1.205, 20.732], [2.685, 4.519, 24.509], [9.185, 8.019, 22.92], [1.293, 9.612, 19.835], [0.097, 6.268, 23.41], [9.226, 9.774, 24.871], [4.915, 6.247, 21.191], [10.358, 4.532, 19.265], [7.642, 6.353, 21.066], [5.197, 7.927, 19.3], [7.704, 7.944, 19.123], [9.225, 2.773, 24.873], [6.784, 2.771, 24.928], [2.684, 1.019, 24.508], [6.465, 1.021, 23.11], [7.264, 1.099, 19.232], [7.931, 4.52, 24.502], [3.953, 4.248, 20.812], [1.536, 9.767, 24.933], [0.099, 2.771, 23.404], [9.188, 1.027, 22.917], [1.216, 2.958, 19.801], [3.688, 1.09, 20.751], [10.316, 9.786, 21.212], [9.962, 1.694, 19.062], [1.366, 2.627, 17.667], [2.684, 8.018, 24.51], [6.954, 1.641, 14.847], [0.972, 6.265, 19.184], [5.347, 6.271, 23.4], [6.461, 4.521, 23.111], [7.932, 8.02, 24.502], [7.801, 2.983, 20.728], [6.814, 3.06, 18.83], [3.937, 1.021, 22.923], [10.187, 8.269, 19.048], [6.785, 6.272, 24.926], [3.978, 9.773, 24.88], [8.93, 8.107, 20.797], [3.936, 8.025, 22.924], [3.929, 8.144, 20.88], [7.934, 1.021, 24.5], [1.213, 1.02, 23.119], [0.1, 9.768, 23.404], [10.292, 6.41, 21.102], [8.994, 4.652, 20.755], [1.828, 1.006, 19.781], [5.347, 2.771, 23.401], [2.252, 9.716, 15.001], [4.616, 0.31, 19.121], [10.279, 2.834, 21.296], [1.211, 4.522, 23.123], [1.538, 6.268, 24.941], [3.98, 6.271, 24.877], [2.732, 9.763, 21.228], [6.786, 9.772, 24.928], [5.253, 9.708, 21.287], [2.309, 4.936, 19.806], [9.182, 4.527, 22.918], [3.934, 4.525, 22.92], [9.226, 6.27, 24.882], [5.417, 4.599, 19.383], [1.213, 8.015, 23.122], [6.271, 9.826, 19.428], [5.346, 9.772, 23.405], [8.943, 8.646, 17.386], [7.781, 4.924, 19.032], [6.463, 8.022, 23.111], [10.156, 3.966, 16.286], [1.279, 0.429, 12.724], [6.424, 3.083, 15.541], [9.879, 1.918, 17.117], [6.067, 6.325, 17.485], [3.188, 1.634, 15.926], [0.44, 1.523, 15.415], [3.349, 9.186, 12.428], [2.545, 2.832, 21.34], [1.955, 0.96, 14.445], [10.458, 8.561, 16.076], [6.735, 9.138, 17.178], [3.222, 2.85, 17.261], [7.846, 9.848, 20.874], [2.2, 7.698, 19.961], [5.535, 1.916, 12.248], [9.988, 5.946, 14.322], [3.569, 2.783, 19.079], [3.244, 4.418, 16.68], [6.38, 6.283, 19.56], [1.488, 6.76, 17.335], [8.817, 6.663, 16.82], [5.116, 3.604, 14.631], [1.782, 8.463, 16.471], [9.2, 5.308, 15.663], [5.466, 2.799, 17.211], [5.617, 7.781, 16.536], [7.63, 4.54, 15.129], [8.13, 2.74, 17.245], [9.238, 0.162, 17.116]]}, "structure_after_r2SCAN": {"cell_angstrom": [10.5, 10.5, 30.0], "elements": "O O O O O Si Si O O O O O O O Si O O Si O O O Si Si Si Si O O Si O O O Si O Si O O O O O O O Si O O O Si O Si O O Si Si O O Si O Si O O Si Si O O O Si O Si O O Si O Si O O O O Hf Hf O Hf Hf O O O O O O O O Hf O O Hf Hf O Hf O Hf Hf O O O Hf O Hf Hf O Hf O Hf O O O O Hf O Hf Hf O Hf O Hf O Hf O O O O O O O O O O O O O O O Hf Hf Hf O O O O Mo Ta O O O O O Ta O O Mo O O O O O O Ta O O O Ta Mo O Mo O O O", "tags": "000100001100000111100001011101001111100100100110101111101101001110011110211212212211111222212122211111211222112122121222111211122212112221212112111111111111111111111111111111", "positions_angstrom": [[8.595, 2.858, 5.059], [7.49, 2.323, 7.369], [4.572, 2.184, 7.654], [4.202, 6.748, 12.022], [8.938, 7.068, 8.31], [7.246, 3.088, 5.96], [4.482, 1.883, 6.064], [7.182, 4.684, 6.243], [7.941, 2.949, 11.523], [4.72, 0.188, 9.299], [0.291, 10.341, 7.724], [3.583, 8.041, 5.607], [9.866, 8.601, 6.017], [5.073, 6.066, 6.171], [10.054, 2.414, 5.661], [10.062, 4.395, 11.394], [1.928, 5.485, 11.851], [4.816, 1.787, 9.204], [3.817, 2.342, 10.394], [5.875, 2.416, 5.38], [7.478, 7.368, 6.209], [3.532, 6.531, 6.211], [8.811, 2.454, 8.291], [4.462, 8.28, 11.666], [6.568, 6.095, 6.746], [8.802, 3.773, 9.168], [2.268, 10.146, 10.249], [4.299, 2.698, 11.94], [2.935, 6.519, 7.732], [3.476, 5.166, 9.793], [10.207, 0.818, 5.323], [3.209, 9.513, 6.195], [4.594, 8.555, 16.398], [10.012, 8.479, 11.395], [0.864, 8.848, 12.157], [4.438, 4.292, 12.004], [9.036, 1.157, 9.219], [2.65, 5.409, 5.397], [6.499, 6.269, 8.367], [6.308, 2.177, 9.704], [4.184, 0.282, 5.819], [2.167, 3.931, 5.938], [0.95, 5.56, 9.409], [8.343, 9.506, 7.836], [10.048, 2.59, 7.271], [7.689, 6.75, 9.367], [2.585, 10.12, 17.78], [9.527, 10.202, 8.733], [7.842, 5.614, 10.535], [0.786, 3.398, 5.235], [3.502, 5.439, 11.397], [2.031, 9.906, 11.857], [9.927, 9.343, 10.026], [4.167, 8.34, 10.065], [0.562, 5.598, 10.987], [2.064, 4.099, 7.573], [3.52, 9.621, 9.32], [3.336, 2.385, 13.187], [1.741, 9.798, 5.599], [8.611, 4.184, 10.706], [8.673, 8.107, 7.041], [3.147, 9.31, 7.797], [10.165, 6.918, 11.116], [5.921, 8.753, 12.16], [7.299, 9.11, 11.413], [3.262, 2.797, 5.534], [2.335, 5.307, 8.644], [7.307, 8.152, 10.093], [7.377, 0.215, 11.167], [6.893, 1.755, 11.168], [8.652, 8.746, 12.239], [0.245, 10.005, 6.133], [4.75, 3.332, 24.775], [5.885, 3.188, 21.093], [6.912, 7.975, 14.911], [2.308, 3.332, 24.836], [9.513, 1.738, 20.674], [3.458, 5.081, 24.41], [9.958, 8.581, 22.821], [2.036, 10.143, 19.751], [0.869, 6.83, 23.311], [9.999, 10.336, 24.771], [5.691, 6.803, 21.098], [11.08, 5.081, 19.165], [8.389, 6.886, 21.001], [5.934, 8.465, 19.198], [8.452, 8.415, 19.035], [9.998, 3.335, 24.774], [7.557, 3.333, 24.828], [3.457, 1.581, 24.409], [7.238, 1.583, 23.01], [7.956, 1.654, 19.234], [8.704, 5.082, 24.402], [4.674, 4.803, 20.717], [2.308, 10.329, 24.834], [0.871, 3.333, 23.305], [9.96, 1.589, 22.818], [1.951, 3.491, 19.704], [4.425, 1.639, 20.647], [11.064, 10.322, 21.126], [10.668, 2.245, 19.044], [2.007, 3.139, 17.578], [3.457, 8.58, 24.411], [7.784, 1.93, 14.946], [1.711, 6.798, 19.118], [6.119, 6.833, 23.301], [7.234, 5.083, 23.011], [8.704, 8.582, 24.403], [8.54, 3.53, 20.683], [7.454, 3.588, 18.83], [4.71, 1.583, 22.824], [10.931, 8.762, 18.969], [7.558, 6.834, 24.827], [4.751, 10.335, 24.781], [9.678, 8.629, 20.707], [4.709, 8.587, 22.824], [4.683, 8.697, 20.782], [8.707, 1.583, 24.401], [1.986, 1.582, 23.02], [0.873, 10.33, 23.304], [11.048, 6.942, 21.033], [9.736, 5.182, 20.668], [2.554, 1.539, 19.702], [6.12, 3.333, 23.302], [2.954, 10.124, 14.916], [5.353, 0.853, 19.016], [11.032, 3.404, 21.217], [1.984, 5.084, 23.024], [2.31, 6.83, 24.842], [4.753, 6.833, 24.778], [3.491, 10.312, 21.125], [7.558, 10.334, 24.829], [6.01, 10.261, 21.184], [3.029, 5.469, 19.751], [9.955, 5.089, 22.819], [4.706, 5.087, 22.821], [9.999, 6.832, 24.782], [6.088, 5.161, 19.26], [1.986, 8.577, 23.022], [7.011, 10.372, 19.314], [6.119, 10.334, 23.305], [9.676, 9.131, 17.303], [8.478, 5.425, 18.976], [7.235, 8.584, 23.012], [10.748, 4.462, 16.211], [1.582, 0.661, 12.773], [7.074, 3.372, 15.474], [10.509, 2.433, 17.108], [6.81, 6.844, 17.411], [3.7, 2.061, 15.837], [0.931, 1.938, 15.413], [3.428, 9.286, 12.396], [3.301, 3.37, 21.254], [2.375, 1.304, 14.397], [11.206, 9.065, 16.036], [7.456, 9.664, 17.119], [3.88, 3.294, 17.13], [8.599, 10.353, 20.758], [2.946, 8.225, 19.909], [5.664, 1.874, 12.213], [10.448, 6.31, 14.141], [4.233, 3.315, 18.962], [3.908, 4.833, 16.482], [7.118, 6.819, 19.485], [2.264, 7.234, 17.274], [9.524, 7.146, 16.681], [5.786, 3.65, 14.435], [2.539, 8.934, 16.425], [9.735, 5.742, 15.553], [6.111, 3.215, 17.134], [6.366, 8.295, 16.464], [8.132, 4.937, 15.124], [8.766, 3.227, 17.257], [9.928, 0.634, 17.225]]}, "run_times": ["melt and quench of 2 cells with the learned potential PET-MAD, 64 runs (174 atoms): 3,138 to 5,772 s each on 4 vCPUs (AMD EPYC, Intel Xeon).", "r²SCAN relaxation, 128 runs (174 atoms): 139 to 947 s each on 16 vCPUs (AMD EPYC, Intel Xeon).", "HSE06 single point, 4 runs (174 atoms): 534 to 1,585 s each on 16 vCPUs (AMD EPYC, Intel Xeon)."]}